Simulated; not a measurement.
{"formula": "BaSrZnTe3", "space_group": "Pnma", "property": "electric field gradients and quadrupole couplings", "method": {"name": "r²SCAN+rVV10", "program": "dft", "known_error": "In our tests on 74 crystals, 83 quadrupole couplings of various elements lay typically 10% from the measured ones, and within 25% four times in five, though small ones can be far off."}, "notes": ["The gradients are for atoms at rest. Vzz is the tensor's principal value of largest size. A coupling is the size of eQVzz/h, for the isotope's tabulated quadrupole moment Q (Stone, IAEA, INDC(NDS)-0833, 2021). A site's number counts its element's sites in the structure's order.", "Spin–orbit coupling is left out, which can move the gradients at and beside Te. In our tests it moved some heavy elements' by next to nothing, and Bi's in Bi₂Se₃ by over half.", "The remaining notes are on the crystal's structure and ground state.", "The gap in r²SCAN+rVV10 is typically 20 to 30% too narrow, by our tests.", "With spin–orbit coupling a gap in r²SCAN+rVV10 is usually too narrow, so it needn't be nearer the real one than the gap without."], "caution": "Some of these results are doubtful; see the notes after them.", "values": {"sites": {"Ba": {"Vzz_1e21_V_per_m2": -4.25, "asymmetry": 0.23, "isotope": "137Ba", "quadrupole_coupling_size_MHz": 24.3, "highest_NQR_line_MHz": 12.2}, "Sr": {"Vzz_1e21_V_per_m2": -1.57, "asymmetry": 0.98, "isotope": "87Sr", "quadrupole_coupling_size_MHz": 11.6, "highest_NQR_line_MHz": 1.77}, "Zn": {"Vzz_1e21_V_per_m2": -1.43, "asymmetry": 0.49, "Vzz_axis": "at 32° to its shortest bond (to Te)", "isotope": "67Zn", "quadrupole_coupling_size_MHz": 4.23, "highest_NQR_line_MHz": 1.22}, "Te1": {"Vzz_1e21_V_per_m2": 22.5, "asymmetry": 0.88}, "Te2": {"Vzz_1e21_V_per_m2": 18.0, "asymmetry": 0.0}, "Te3": {"Vzz_1e21_V_per_m2": 18.5, "asymmetry": 0.09}}}, "structure": {"cell": {"a": 9.576, "b": 4.524, "c": 18.896}, "sites": [["Ba", "4c", 0.2481, 0.25, 0.04], ["Sr", "4c", 0.0743, 0.25, 0.7839], ["Zn", "4c", 0.1393, 0.25, 0.3623], ["Te", "4c", 0, 0.25, 0.6028], ["Te", "4c", 0.1899, 0.25, 0.225], ["Te", "4c", 0.3861, 0.25, 0.423]], "relaxed_in": "r²SCAN+rVV10", "starting_structure": "a calculated one from the Open Quantum Materials Database"}, "ground_state": {"method": "r²SCAN+rVV10", "program": "dft", "energy_above_hull_meV_per_atom": 41, "magnetic_order": "none"}, "notes_on_the_results": {"notes": ["Where the asymmetry is near 1, Vzz's sign and axis say little.", "The remaining notes are on the crystal's structure and ground state.", "The ground state's band edges weren't searched for again with spin–orbit coupling, so its gap with that may be too wide."]}, "run_times": {"this_property": ["r²SCAN+rVV10 single point with electric field gradients (24 atoms, 60 k-points): 40 s on 16 vCPUs (Intel Xeon)."]}}